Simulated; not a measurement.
{"material": "amorphous SnSrO₃ on GaN", "family": "amorphous insulators on GaN and silicon carbide", "design": {"channel": "GaN", "host": "Sr", "guest": "Sn", "share": 0.5, "nitrogen": 0}, "what": "one periodic stack of amorphous SnSrO₃ and GaN(0001), with two interfaces", "formula": "Ga120Sn22Sr22H18N120O75", "method": "Quenched from the melt with the learned potential PET-MAD, and partly relaxed in r²SCAN with the channel's inner planes held. The barriers use this stack's line-up, HSE06 edges for the channel, and dielectric-dependent PBE0 edges for the vibrating glass. The channel is two mirrored halves, whose backs are capped with hydrogen and face each other across a gap.", "check_against_measurements": {"summary": "Barriers for holes were compared with 18 photoemission values from three groups, mostly of simple oxides on GaN. A change of insulator within one group's values was 0.63 eV off, against 1.03 eV for predicting no change, but among the metal oxides alone it was hardly better than predicting no change. Barriers for electrons failed the same check (1.6 eV off, no better than no change), and oxynitrides, the interface's own dipole and the other properties are unchecked.", "properties": {"barrier for holes": {"bar": "missed, with an error in a change of 0.63 eV, where 0.5 was allowed and predicting no change gives 1.03", "least_change_taken_as_resolved": "0.65 eV"}}, "failed": {"barrier for electrons": "an error in a change of 1.63 eV, against a bar of 0.50 and 1.60 for predicting no change"}}, "known_limit": "Against 12 measured cases on GaN and SiC, ten of this method's conduction edges were within about 0.8 eV, as often high as low. MgO's was about 3 eV too low, and that of an oxide of Al and Ti 1.5 eV too high. So a change in the barrier for electrons between insulators was no better than predicting none.", "caveats": ["By our own rule, a cell is partly crystallised if its cations' strongest Bragg peak is over half a perfect crystal's. Glassy ones have 0.15 to 0.4 of it, and some lie between.", "The hybrid's gaps of these glasses can miss those of real films by about 2 eV either way. Silica's is 9.9 eV against a measured 8.9 (Afanas'ev and Stesmans, 2000), and MgO's barriers on GaN are 2.3 eV for holes and 0.1 for electrons, against a measured 1.2 and 2.8 (Supardan and colleagues, 2019)."], "quench_ps": 13.8, "partly_crystallised": false, "strongest_bragg_peak_of_the_cations": 0.201, "barriers_ev": {"electrons": -0.378, "holes": 1.477}, "r2scan_gap_at_one_k_point_ev": 1.814, "largest_force_left_ev_angstrom": 0.07, "structure_from_learned_potential": {"lattice_angstrom": [[9.567, 5.524, 0.0], [-9.567, 5.524, 0.0], [0.0, 0.0, 49.106]], "sites_fractional": [["Ga", 0.0009, 0.5058, 0.5715], ["Ga", 0.1656, 0.8381, 0.5706], ["Ga", 0.9981, 0.9981, 0.5721], ["Ga", 0.1696, 0.3301, 0.5698], ["Ga", 0.3337, 0.6638, 0.5721], ["Ga", 0.3387, 0.1645, 0.574], ["Ga", 0.4979, 0.4961, 0.5709], ["Ga", 0.6614, 0.8297, 0.5717], ["Ga", 0.4973, 0.9946, 0.5743], ["Ga", 0.667, 0.3358, 0.5715], ["Ga", 0.833, 0.6674, 0.5708], ["Ga", 0.8311, 0.1668, 0.5726], ["N", 0.1692, 0.6697, 0.5589], ["N", 0.3355, 0.9998, 0.5584], ["N", 0.1683, 0.162, 0.5588], ["N", 0.3339, 0.4988, 0.5579], ["N", 0.4974, 0.83, 0.5583], ["N", 0.4996, 0.3326, 0.5581], ["N", 0.6653, 0.6647, 0.5585], ["N", 0.8299, 0.9993, 0.5594], ["N", 0.665, 0.166, 0.5596], ["N", 0.8347, 0.5023, 0.5581], ["N", 0.9962, 0.8324, 0.5576], ["N", 0.0001, 0.3344, 0.5591], ["Ga", 0.1675, 0.6673, 0.5189], ["Ga", 0.3345, 0.0007, 0.5192], ["Ga", 0.1676, 0.1653, 0.5191], ["Ga", 0.3338, 0.5004, 0.5184], ["Ga", 0.4995, 0.8334, 0.519], ["Ga", 0.4994, 0.3326, 0.5188], ["Ga", 0.6665, 0.6665, 0.5187], ["Ga", 0.8329, 0.0, 0.5192], ["Ga", 0.6659, 0.1659, 0.5195], ["Ga", 0.8334, 0.5002, 0.5185], ["Ga", 0.9996, 0.8333, 0.5183], ["Ga", 0.9995, 0.3333, 0.519], ["N", 0.0, 0.5, 0.5054], ["N", 0.1667, 0.8333, 0.5054], ["N", 0.0, 0.0, 0.5054], ["N", 0.1667, 0.3333, 0.5054], ["N", 0.3333, 0.6667, 0.5054], ["N", 0.3333, 0.1667, 0.5054], ["N", 0.5, 0.5, 0.5054], ["N", 0.6667, 0.8333, 0.5054], ["N", 0.5, 0.0, 0.5054], ["N", 0.6667, 0.3333, 0.5054], ["N", 0.8333, 0.6667, 0.5054], ["N", 0.8333, 0.1667, 0.5054], ["Ga", 0.0, 0.5, 0.4656], ["Ga", 0.1667, 0.8333, 0.4656], ["Ga", 0.0, 0.0, 0.4656], ["Ga", 0.1667, 0.3333, 0.4656], ["Ga", 0.3333, 0.6667, 0.4656], ["Ga", 0.3333, 0.1667, 0.4656], ["Ga", 0.5, 0.5, 0.4656], ["Ga", 0.6667, 0.8333, 0.4656], ["Ga", 0.5, 0.0, 0.4656], ["Ga", 0.6667, 0.3333, 0.4656], ["Ga", 0.8333, 0.6667, 0.4656], ["Ga", 0.8333, 0.1667, 0.4656], ["N", 0.1667, 0.6667, 0.4526], ["N", 0.3333, 1.0, 0.4526], ["N", 0.1667, 0.1667, 0.4526], ["N", 0.3333, 0.5, 0.4526], ["N", 0.5, 0.8333, 0.4526], ["N", 0.5, 0.3333, 0.4526], ["N", 0.6667, 0.6667, 0.4526], ["N", 0.8333, 1.0, 0.4526], ["N", 0.6667, 0.1667, 0.4526], ["N", 0.8333, 0.5, 0.4526], ["N", 0.0, 0.8333, 0.4526], ["N", 1.0, 0.3333, 0.4526], ["Ga", 0.1667, 0.6667, 0.4127], ["Ga", 0.3333, 1.0, 0.4127], ["Ga", 0.1667, 0.1667, 0.4127], ["Ga", 0.3333, 0.5, 0.4127], ["Ga", 0.5, 0.8333, 0.4127], ["Ga", 0.5, 0.3333, 0.4127], ["Ga", 0.6667, 0.6667, 0.4127], ["Ga", 0.8333, 1.0, 0.4127], ["Ga", 0.6667, 0.1667, 0.4127], ["Ga", 0.8333, 0.5, 0.4127], ["Ga", 0.0, 0.8333, 0.4127], ["Ga", 1.0, 0.3333, 0.4127], ["N", 0.0, 0.5, 0.3997], ["N", 0.1667, 0.8333, 0.3997], ["N", 0.0, 0.0, 0.3997], ["N", 0.1667, 0.3333, 0.3997], ["N", 0.3333, 0.6667, 0.3997], ["N", 0.3333, 0.1667, 0.3997], ["N", 0.5, 0.5, 0.3997], ["N", 0.6667, 0.8333, 0.3997], ["N", 0.5, 0.0, 0.3997], ["N", 0.6667, 0.3333, 0.3997], ["N", 0.8333, 0.6667, 0.3997], ["N", 0.8333, 0.1667, 0.3997], ["Ga", 0.0, 0.5, 0.3598], ["Ga", 0.1667, 0.8333, 0.3598], ["Ga", 0.0, 0.0, 0.3598], ["Ga", 0.1667, 0.3333, 0.3598], ["Ga", 0.3333, 0.6667, 0.3598], ["Ga", 0.3333, 0.1667, 0.3598], ["Ga", 0.5, 0.5, 0.3598], ["Ga", 0.6667, 0.8333, 0.3598], ["Ga", 0.5, 0.0, 0.3598], ["Ga", 0.6667, 0.3333, 0.3598], ["Ga", 0.8333, 0.6667, 0.3598], ["Ga", 0.8333, 0.1667, 0.3598], ["N", 0.1667, 0.6667, 0.3468], ["N", 0.3333, 1.0, 0.3468], ["N", 0.1667, 0.1667, 0.3468], ["N", 0.3333, 0.5, 0.3468], ["N", 0.5, 0.8333, 0.3468], ["N", 0.5, 0.3333, 0.3468], ["N", 0.6667, 0.6667, 0.3468], ["N", 0.8333, 1.0, 0.3468], ["N", 0.6667, 0.1667, 0.3468], ["N", 0.8333, 0.5, 0.3468], ["N", 0.0, 0.8333, 0.3468], ["N", 1.0, 0.3333, 0.3468], ["H", 0.3333, 1.0, 0.326], ["H", 0.1667, 0.1667, 0.326], ["H", 0.3333, 0.5, 0.326], ["H", 0.5, 0.8333, 0.326], ["H", 0.6667, 0.6667, 0.326], ["H", 0.6667, 0.1667, 0.326], ["H", 0.8333, 0.5, 0.326], ["H", 0.0, 0.8333, 0.326], ["H", 1.0, 0.3333, 0.326], ["Ga", 0.0009, 0.5013, 0.0017], ["Ga", 0.1647, 0.8354, 0.9985], ["Ga", 0.994, 0.9991, 0.9972], ["Ga", 0.1619, 0.3316, 0.9981], ["Ga", 0.3371, 0.6665, 0.0009], ["Ga", 0.3381, 0.1864, 0.0017], ["Ga", 0.4889, 0.4752, 0.0005], ["Ga", 0.6639, 0.8332, 0.998], ["Ga", 0.4988, 0.9986, 0.9981], ["Ga", 0.6702, 0.3301, 0.0036], ["Ga", 0.8327, 0.6634, 0.9968], ["Ga", 0.8309, 0.1647, 0.0], ["N", 0.1703, 0.6704, 0.0128], ["N", 0.3319, 0.0072, 0.0107], ["N", 0.1603, 0.1649, 0.0123], ["N", 0.332, 0.4966, 0.0125], ["N", 0.5, 0.8338, 0.013], ["N", 0.5087, 0.3314, 0.0176], ["N", 0.6594, 0.6586, 0.0094], ["N", 0.8297, 0.9964, 0.0127], ["N", 0.6642, 0.1591, 0.0138], ["N", 0.8359, 0.5034, 0.0137], ["N", 0.996, 0.8325, 0.0113], ["N", 0.9972, 0.3325, 0.0134], ["Ga", 0.1674, 0.6677, 0.0527], ["Ga", 0.3337, 0.0013, 0.0517], ["Ga", 0.1647, 0.166, 0.0523], ["Ga", 0.3329, 0.4992, 0.0525], ["Ga", 0.5009, 0.8341, 0.0525], ["Ga", 0.5009, 0.3333, 0.0553], ["Ga", 0.666, 0.6656, 0.0512], ["Ga", 0.8331, 0.9994, 0.0522], ["Ga", 0.6662, 0.1647, 0.053], ["Ga", 0.8339, 0.5014, 0.0531], ["Ga", 0.9993, 0.8334, 0.0516], ["Ga", 0.9997, 0.3328, 0.0527], ["N", 0.0, 0.5, 0.0659], ["N", 0.1667, 0.8333, 0.0659], ["N", 0.0, 0.0, 0.0659], ["N", 0.1667, 0.3333, 0.0659], ["N", 0.3333, 0.6667, 0.0659], ["N", 0.3333, 0.1667, 0.0659], ["N", 0.5, 0.5, 0.0659], ["N", 0.6667, 0.8333, 0.0659], ["N", 0.5, 0.0, 0.0659], ["N", 0.6667, 0.3333, 0.0659], ["N", 0.8333, 0.6667, 0.0659], ["N", 0.8333, 0.1667, 0.0659], ["Ga", 0.0, 0.5, 0.1058], ["Ga", 0.1667, 0.8333, 0.1058], ["Ga", 0.0, 0.0, 0.1058], ["Ga", 0.1667, 0.3333, 0.1058], ["Ga", 0.3333, 0.6667, 0.1058], ["Ga", 0.3333, 0.1667, 0.1058], ["Ga", 0.5, 0.5, 0.1058], ["Ga", 0.6667, 0.8333, 0.1058], ["Ga", 0.5, 0.0, 0.1058], ["Ga", 0.6667, 0.3333, 0.1058], ["Ga", 0.8333, 0.6667, 0.1058], ["Ga", 0.8333, 0.1667, 0.1058], ["N", 0.1667, 0.6667, 0.1188], ["N", 0.3333, 1.0, 0.1188], ["N", 0.1667, 0.1667, 0.1188], ["N", 0.3333, 0.5, 0.1188], ["N", 0.5, 0.8333, 0.1188], ["N", 0.5, 0.3333, 0.1188], ["N", 0.6667, 0.6667, 0.1188], ["N", 0.8333, 1.0, 0.1188], ["N", 0.6667, 0.1667, 0.1188], ["N", 0.8333, 0.5, 0.1188], ["N", 0.0, 0.8333, 0.1188], ["N", 1.0, 0.3333, 0.1188], ["Ga", 0.1667, 0.6667, 0.1587], ["Ga", 0.3333, 1.0, 0.1587], ["Ga", 0.1667, 0.1667, 0.1587], ["Ga", 0.3333, 0.5, 0.1587], ["Ga", 0.5, 0.8333, 0.1587], ["Ga", 0.5, 0.3333, 0.1587], ["Ga", 0.6667, 0.6667, 0.1587], ["Ga", 0.8333, 1.0, 0.1587], ["Ga", 0.6667, 0.1667, 0.1587], ["Ga", 0.8333, 0.5, 0.1587], ["Ga", 0.0, 0.8333, 0.1587], ["Ga", 1.0, 0.3333, 0.1587], ["N", 0.0, 0.5, 0.1717], ["N", 0.1667, 0.8333, 0.1717], ["N", 0.0, 0.0, 0.1717], ["N", 0.1667, 0.3333, 0.1717], ["N", 0.3333, 0.6667, 0.1717], ["N", 0.3333, 0.1667, 0.1717], ["N", 0.5, 0.5, 0.1717], ["N", 0.6667, 0.8333, 0.1717], ["N", 0.5, 0.0, 0.1717], ["N", 0.6667, 0.3333, 0.1717], ["N", 0.8333, 0.6667, 0.1717], ["N", 0.8333, 0.1667, 0.1717], ["Ga", 0.0, 0.5, 0.2116], ["Ga", 0.1667, 0.8333, 0.2116], ["Ga", 0.0, 0.0, 0.2116], ["Ga", 0.1667, 0.3333, 0.2116], ["Ga", 0.3333, 0.6667, 0.2116], ["Ga", 0.3333, 0.1667, 0.2116], ["Ga", 0.5, 0.5, 0.2116], ["Ga", 0.6667, 0.8333, 0.2116], ["Ga", 0.5, 0.0, 0.2116], ["Ga", 0.6667, 0.3333, 0.2116], ["Ga", 0.8333, 0.6667, 0.2116], ["Ga", 0.8333, 0.1667, 0.2116], ["N", 0.1667, 0.6667, 0.2246], ["N", 0.3333, 1.0, 0.2246], ["N", 0.1667, 0.1667, 0.2246], ["N", 0.3333, 0.5, 0.2246], ["N", 0.5, 0.8333, 0.2246], ["N", 0.5, 0.3333, 0.2246], ["N", 0.6667, 0.6667, 0.2246], ["N", 0.8333, 1.0, 0.2246], ["N", 0.6667, 0.1667, 0.2246], ["N", 0.8333, 0.5, 0.2246], ["N", 0.0, 0.8333, 0.2246], ["N", 1.0, 0.3333, 0.2246], ["H", 0.3333, 1.0, 0.2454], ["H", 0.1667, 0.1667, 0.2454], ["H", 0.3333, 0.5, 0.2454], ["H", 0.5, 0.8333, 0.2454], ["H", 0.6667, 0.6667, 0.2454], ["H", 0.6667, 0.1667, 0.2454], ["H", 0.8333, 0.5, 0.2454], ["H", 0.0, 0.8333, 0.2454], ["H", 1.0, 0.3333, 0.2454], ["O", 0.3869, 0.457, 0.7182], ["O", 0.9247, 0.6003, 0.7165], ["O", 0.3281, 0.3816, 0.8868], ["O", 0.793, 0.0027, 0.8569], ["O", 0.4186, 0.9785, 0.6718], ["O", 0.324, 0.779, 0.7218], ["O", 0.1446, 0.2195, 0.7372], ["O", 0.0039, 0.5106, 0.9635], ["O", 0.9567, 0.1864, 0.9137], ["Sr", 0.2793, 0.5785, 0.8779], ["Sn", 0.18, 0.6704, 0.9436], ["O", 0.9839, 0.9829, 0.6094], ["Sr", 0.0333, 0.8905, 0.9242], ["O", 0.6106, 0.735, 0.736], ["O", 0.2386, 0.7573, 0.8372], ["Sn", 0.8258, 0.0147, 0.9364], ["O", 0.5374, 0.3211, 0.7265], ["Sn", 0.3969, 0.7343, 0.8208], ["Sr", 0.7921, 0.9752, 0.6394], ["O", 0.0113, 0.514, 0.6096], ["O", 0.6839, 0.4182, 0.6639], ["O", 0.3109, 0.7751, 0.7845], ["Sn", 0.0963, 0.3507, 0.8249], ["Sr", 0.7211, 0.6676, 0.8113], ["Sn", 0.8203, 0.4164, 0.8141], ["O", 0.3491, 0.6785, 0.9623], ["O", 0.1958, 0.9763, 0.8065], ["O", 0.0803, 0.7643, 0.764], ["O", 0.8896, 0.9172, 0.8085], ["Sr", 0.3712, 0.4606, 0.9343], ["O", 0.1583, 0.5127, 0.7469], ["Sn", 0.7412, 0.9327, 0.7307], ["O", 0.9407, 0.3135, 0.7179], ["Sr", 0.2355, 0.517, 0.6981], ["Sr", 0.0043, 0.1412, 0.6946], ["O", 0.0416, 0.7232, 0.6596], ["O", 0.9865, 0.95, 0.6611], ["O", 0.3109, 0.8074, 0.9149], ["Sn", 0.0183, 0.5783, 0.748], ["O", 0.9708, 0.9947, 0.9601], ["O", 0.559, 0.7609, 0.7992], ["O", 0.5947, 0.4213, 0.9203], ["Sn", 0.6685, 0.5083, 0.6304], ["O", 0.3641, 0.1721, 0.6104], ["O", 0.9404, 0.63, 0.8137], ["Sr", 0.6818, 0.2486, 0.7475], ["O", 0.8525, 0.3837, 0.9184], ["O", 0.6667, 0.3169, 0.967], ["O", 0.1518, 0.5127, 0.9198], ["Sn", 0.1373, 0.7786, 0.8046], ["O", 0.8305, 0.6694, 0.6102], ["Sn", 0.9555, 0.9822, 0.8455], ["O", 0.0829, 0.962, 0.8705], ["O", 0.5719, 0.9922, 0.731], ["Sr", 0.5379, 0.1641, 0.6383], ["O", 0.3928, 0.324, 0.9724], ["Sr", 0.0598, 0.0108, 0.7689], ["Sr", 0.6356, 0.56, 0.705], ["Sn", 0.6562, 0.8303, 0.8817], ["O", 0.5018, 0.5006, 0.6097], ["O", 0.8777, 0.2675, 0.8181], ["O", 0.8408, 0.1734, 0.9624], ["O", 0.0627, 0.4208, 0.8584], ["Sr", 0.7229, 0.0198, 0.8041], ["O", 0.2971, 0.5242, 0.8203], ["Sn", 0.3363, 0.2506, 0.7215], ["O", 0.7017, 0.9543, 0.6895], ["O", 0.1516, 0.817, 0.9607], ["O", 0.1109, 0.1883, 0.8444], ["O", 0.6254, 0.634, 0.6552], ["Sn", 0.4917, 0.6595, 0.6313], ["O", 0.1511, 0.3519, 0.9618], ["Sn", 0.2404, 0.1828, 0.8763], ["O", 0.837, 0.6512, 0.9588], ["Sr", 0.4271, 0.1903, 0.8071], ["O", 0.6485, 0.9876, 0.9105], ["O", 0.4823, 0.9868, 0.9608], ["O", 0.5206, 0.0667, 0.7815], ["Sr", 0.3998, 0.6001, 0.7611], ["O", 0.6453, 0.8084, 0.6092], ["Sn", 0.3849, 0.9327, 0.7535], ["O", 0.4151, 0.708, 0.6667], ["Sn", 0.9926, 0.3417, 0.9394], ["O", 0.7337, 0.375, 0.8506], ["Sn", 0.4966, 0.8464, 0.936], ["O", 0.5007, 0.7, 0.9101], ["O", 0.1483, 0.8521, 0.6074], ["Sn", 0.4894, 0.8841, 0.6941], ["O", 0.1074, 0.2789, 0.7884], ["Sr", 0.5839, 0.4445, 0.8727], ["O", 0.052, 0.3517, 0.6617], ["O", 0.265, 0.0894, 0.9094], ["Sn", 0.0234, 0.3547, 0.6223], ["Sn", 0.7659, 0.4685, 0.9408], ["O", 0.6601, 0.8633, 0.9605], ["O", 0.4935, 0.9732, 0.6106], ["Sn", 0.019, 0.2952, 0.7538], ["Sr", 0.4559, 0.1762, 0.9403], ["O", 0.1694, 0.3244, 0.6075], ["O", 0.8386, 0.0916, 0.7589], ["O", 0.9202, 0.9325, 0.7243], ["O", 0.2386, 0.1652, 0.687], ["Sr", 0.2846, 0.8, 0.6362], ["O", 0.8481, 0.1824, 0.6113], ["O", 0.8192, 0.8767, 0.9085], ["O", 0.2864, 0.0402, 0.7407], ["O", 0.6553, 0.404, 0.7948], ["O", 0.3975, 0.1856, 0.8558], ["Sr", 0.3298, 0.9433, 0.8723], ["Sr", 0.8376, 0.25, 0.8753], ["Sr", 0.1996, 0.1701, 0.6377], ["O", 0.6848, 0.695, 0.8589], ["O", 0.6794, 0.3628, 0.6083], ["O", 0.3297, 0.6388, 0.61], ["Sr", 0.0935, 0.8782, 0.7008], ["Sn", 0.9927, 0.8252, 0.6315], ["O", 0.4869, 0.8198, 0.8576], ["Sr", 0.9121, 0.477, 0.6764], ["O", 0.9077, 0.4101, 0.7719]]}, "structure_after_r2scan": {"lattice_angstrom": [[9.567, 5.524, 0.0], [-9.567, 5.524, 0.0], [0.0, 0.0, 49.106]], "sites_fractional": [["Ga", 0.0012, 0.5068, 0.5712], ["Ga", 0.1652, 0.8391, 0.5705], ["Ga", 0.9976, 0.9986, 0.5718], ["Ga", 0.1695, 0.3306, 0.5698], ["Ga", 0.3333, 0.6644, 0.5717], ["Ga", 0.3391, 0.1653, 0.5737], ["Ga", 0.4974, 0.4965, 0.5707], ["Ga", 0.6616, 0.8302, 0.5713], ["Ga", 0.4974, 0.9948, 0.574], ["Ga", 0.6671, 0.3369, 0.5713], ["Ga", 0.8327, 0.6676, 0.5706], ["Ga", 0.831, 0.168, 0.5724], ["N", 0.1693, 0.6709, 0.5589], ["N", 0.3354, 0.0002, 0.5584], ["N", 0.1682, 0.1628, 0.5589], ["N", 0.3334, 0.4991, 0.5579], ["N", 0.4975, 0.8303, 0.5581], ["N", 0.4998, 0.3335, 0.558], ["N", 0.6652, 0.6649, 0.5584], ["N", 0.8299, 0.0004, 0.5593], ["N", 0.665, 0.167, 0.5596], ["N", 0.835, 0.5031, 0.558], ["N", 0.9958, 0.8328, 0.5576], ["N", 0.0004, 0.3353, 0.5591], ["Ga", 0.1676, 0.6677, 0.5188], ["Ga", 0.3345, 0.0008, 0.5191], ["Ga", 0.1676, 0.1655, 0.519], ["Ga", 0.3338, 0.5004, 0.5183], ["Ga", 0.4994, 0.8335, 0.5188], ["Ga", 0.4994, 0.3328, 0.5186], ["Ga", 0.6665, 0.6665, 0.5185], ["Ga", 0.8329, 0.0002, 0.5191], ["Ga", 0.6658, 0.1661, 0.5194], ["Ga", 0.8335, 0.5004, 0.5184], ["Ga", 0.9995, 0.8333, 0.5182], ["Ga", 0.9996, 0.3334, 0.5188], ["N", 0.0, 0.5, 0.5054], ["N", 0.1667, 0.8333, 0.5054], ["N", 0.0, 0.0, 0.5054], ["N", 0.1667, 0.3333, 0.5054], ["N", 0.3333, 0.6667, 0.5054], ["N", 0.3333, 0.1667, 0.5054], ["N", 0.5, 0.5, 0.5054], ["N", 0.6667, 0.8333, 0.5054], ["N", 0.5, 0.0, 0.5054], ["N", 0.6667, 0.3333, 0.5054], ["N", 0.8333, 0.6667, 0.5054], ["N", 0.8333, 0.1667, 0.5054], ["Ga", 0.0, 0.5, 0.4656], ["Ga", 0.1667, 0.8333, 0.4656], ["Ga", 0.0, 0.0, 0.4656], ["Ga", 0.1667, 0.3333, 0.4656], ["Ga", 0.3333, 0.6667, 0.4656], ["Ga", 0.3333, 0.1667, 0.4656], ["Ga", 0.5, 0.5, 0.4656], ["Ga", 0.6667, 0.8333, 0.4656], ["Ga", 0.5, 0.0, 0.4656], ["Ga", 0.6667, 0.3333, 0.4656], ["Ga", 0.8333, 0.6667, 0.4656], ["Ga", 0.8333, 0.1667, 0.4656], ["N", 0.1667, 0.6667, 0.4526], ["N", 0.3333, 1.0, 0.4526], ["N", 0.1667, 0.1667, 0.4526], ["N", 0.3333, 0.5, 0.4526], ["N", 0.5, 0.8333, 0.4526], ["N", 0.5, 0.3333, 0.4526], ["N", 0.6667, 0.6667, 0.4526], ["N", 0.8333, 1.0, 0.4526], ["N", 0.6667, 0.1667, 0.4526], ["N", 0.8333, 0.5, 0.4526], ["N", 0.0, 0.8333, 0.4526], ["N", 1.0, 0.3333, 0.4526], ["Ga", 0.1667, 0.6667, 0.4127], ["Ga", 0.3333, 1.0, 0.4127], ["Ga", 0.1667, 0.1667, 0.4127], ["Ga", 0.3333, 0.5, 0.4127], ["Ga", 0.5, 0.8333, 0.4127], ["Ga", 0.5, 0.3333, 0.4127], ["Ga", 0.6667, 0.6667, 0.4127], ["Ga", 0.8333, 1.0, 0.4127], ["Ga", 0.6667, 0.1667, 0.4127], ["Ga", 0.8333, 0.5, 0.4127], ["Ga", 0.0, 0.8333, 0.4127], ["Ga", 1.0, 0.3333, 0.4127], ["N", 0.0, 0.5, 0.3997], ["N", 0.1667, 0.8333, 0.3997], ["N", 0.0, 0.0, 0.3997], ["N", 0.1667, 0.3333, 0.3997], ["N", 0.3333, 0.6667, 0.3997], ["N", 0.3333, 0.1667, 0.3997], ["N", 0.5, 0.5, 0.3997], ["N", 0.6667, 0.8333, 0.3997], ["N", 0.5, 0.0, 0.3997], ["N", 0.6667, 0.3333, 0.3997], ["N", 0.8333, 0.6667, 0.3997], ["N", 0.8333, 0.1667, 0.3997], ["Ga", 0.0, 0.5, 0.3598], ["Ga", 0.1667, 0.8333, 0.3598], ["Ga", 0.0, 0.0, 0.3598], ["Ga", 0.1667, 0.3333, 0.3598], ["Ga", 0.3333, 0.6667, 0.3598], ["Ga", 0.3333, 0.1667, 0.3598], ["Ga", 0.5, 0.5, 0.3598], ["Ga", 0.6667, 0.8333, 0.3598], ["Ga", 0.5, 0.0, 0.3598], ["Ga", 0.6667, 0.3333, 0.3598], ["Ga", 0.8333, 0.6667, 0.3598], ["Ga", 0.8333, 0.1667, 0.3598], ["N", 0.1667, 0.6667, 0.3468], ["N", 0.3333, 1.0, 0.3468], ["N", 0.1667, 0.1667, 0.3468], ["N", 0.3333, 0.5, 0.3468], ["N", 0.5, 0.8333, 0.3468], ["N", 0.5, 0.3333, 0.3468], ["N", 0.6667, 0.6667, 0.3468], ["N", 0.8333, 1.0, 0.3468], ["N", 0.6667, 0.1667, 0.3468], ["N", 0.8333, 0.5, 0.3468], ["N", 0.0, 0.8333, 0.3468], ["N", 1.0, 0.3333, 0.3468], ["H", 0.3333, 1.0, 0.326], ["H", 0.1667, 0.1667, 0.326], ["H", 0.3333, 0.5, 0.326], ["H", 0.5, 0.8333, 0.326], ["H", 0.6667, 0.6667, 0.326], ["H", 0.6667, 0.1667, 0.326], ["H", 0.8333, 0.5, 0.326], ["H", 0.0, 0.8333, 0.326], ["H", 1.0, 0.3333, 0.326], ["Ga", 0.0025, 0.5029, 0.0019], ["Ga", 0.1657, 0.8364, 0.9985], ["Ga", 0.9957, 0.0005, 0.9972], ["Ga", 0.163, 0.3332, 0.9982], ["Ga", 0.3389, 0.668, 0.0011], ["Ga", 0.3394, 0.1878, 0.0017], ["Ga", 0.4904, 0.4772, 0.0007], ["Ga", 0.666, 0.8353, 0.9981], ["Ga", 0.5001, 0.9998, 0.9983], ["Ga", 0.6713, 0.3316, 0.0035], ["Ga", 0.8337, 0.6645, 0.9968], ["Ga", 0.8324, 0.1663, 1.0], ["N", 0.1721, 0.6722, 0.0128], ["N", 0.3332, 0.0083, 0.0106], ["N", 0.1618, 0.1665, 0.0122], ["N", 0.3332, 0.4977, 0.0126], ["N", 0.5019, 0.8354, 0.013], ["N", 0.5098, 0.3328, 0.0175], ["N", 0.661, 0.6606, 0.0093], ["N", 0.8316, 0.9983, 0.0126], ["N", 0.6657, 0.1607, 0.0137], ["N", 0.8371, 0.5046, 0.0136], ["N", 0.9971, 0.8335, 0.0112], ["N", 0.9985, 0.3339, 0.0134], ["Ga", 0.1677, 0.668, 0.0528], ["Ga", 0.3337, 0.0014, 0.0518], ["Ga", 0.1648, 0.1662, 0.0523], ["Ga", 0.3329, 0.4993, 0.0526], ["Ga", 0.5011, 0.8344, 0.0526], ["Ga", 0.5011, 0.3334, 0.0553], ["Ga", 0.6661, 0.6658, 0.0513], ["Ga", 0.8333, 0.9998, 0.0523], ["Ga", 0.6664, 0.165, 0.053], ["Ga", 0.8339, 0.5015, 0.0531], ["Ga", 0.9993, 0.8335, 0.0516], ["Ga", 0.9998, 0.3329, 0.0528], ["N", 0.0, 0.5, 0.0659], ["N", 0.1667, 0.8333, 0.0659], ["N", 0.0, 0.0, 0.0659], ["N", 0.1667, 0.3333, 0.0659], ["N", 0.3333, 0.6667, 0.0659], ["N", 0.3333, 0.1667, 0.0659], ["N", 0.5, 0.5, 0.0659], ["N", 0.6667, 0.8333, 0.0659], ["N", 0.5, 0.0, 0.0659], ["N", 0.6667, 0.3333, 0.0659], ["N", 0.8333, 0.6667, 0.0659], ["N", 0.8333, 0.1667, 0.0659], ["Ga", 0.0, 0.5, 0.1058], ["Ga", 0.1667, 0.8333, 0.1058], ["Ga", 0.0, 0.0, 0.1058], ["Ga", 0.1667, 0.3333, 0.1058], ["Ga", 0.3333, 0.6667, 0.1058], ["Ga", 0.3333, 0.1667, 0.1058], ["Ga", 0.5, 0.5, 0.1058], ["Ga", 0.6667, 0.8333, 0.1058], ["Ga", 0.5, 0.0, 0.1058], ["Ga", 0.6667, 0.3333, 0.1058], ["Ga", 0.8333, 0.6667, 0.1058], ["Ga", 0.8333, 0.1667, 0.1058], ["N", 0.1667, 0.6667, 0.1188], ["N", 0.3333, 1.0, 0.1188], ["N", 0.1667, 0.1667, 0.1188], ["N", 0.3333, 0.5, 0.1188], ["N", 0.5, 0.8333, 0.1188], ["N", 0.5, 0.3333, 0.1188], ["N", 0.6667, 0.6667, 0.1188], ["N", 0.8333, 1.0, 0.1188], ["N", 0.6667, 0.1667, 0.1188], ["N", 0.8333, 0.5, 0.1188], ["N", 0.0, 0.8333, 0.1188], ["N", 1.0, 0.3333, 0.1188], ["Ga", 0.1667, 0.6667, 0.1587], ["Ga", 0.3333, 1.0, 0.1587], ["Ga", 0.1667, 0.1667, 0.1587], ["Ga", 0.3333, 0.5, 0.1587], ["Ga", 0.5, 0.8333, 0.1587], ["Ga", 0.5, 0.3333, 0.1587], ["Ga", 0.6667, 0.6667, 0.1587], ["Ga", 0.8333, 1.0, 0.1587], ["Ga", 0.6667, 0.1667, 0.1587], ["Ga", 0.8333, 0.5, 0.1587], ["Ga", 0.0, 0.8333, 0.1587], ["Ga", 1.0, 0.3333, 0.1587], ["N", 0.0, 0.5, 0.1717], ["N", 0.1667, 0.8333, 0.1717], ["N", 0.0, 0.0, 0.1717], ["N", 0.1667, 0.3333, 0.1717], ["N", 0.3333, 0.6667, 0.1717], ["N", 0.3333, 0.1667, 0.1717], ["N", 0.5, 0.5, 0.1717], ["N", 0.6667, 0.8333, 0.1717], ["N", 0.5, 0.0, 0.1717], ["N", 0.6667, 0.3333, 0.1717], ["N", 0.8333, 0.6667, 0.1717], ["N", 0.8333, 0.1667, 0.1717], ["Ga", 0.0, 0.5, 0.2116], ["Ga", 0.1667, 0.8333, 0.2116], ["Ga", 0.0, 0.0, 0.2116], ["Ga", 0.1667, 0.3333, 0.2116], ["Ga", 0.3333, 0.6667, 0.2116], ["Ga", 0.3333, 0.1667, 0.2116], ["Ga", 0.5, 0.5, 0.2116], ["Ga", 0.6667, 0.8333, 0.2116], ["Ga", 0.5, 0.0, 0.2116], ["Ga", 0.6667, 0.3333, 0.2116], ["Ga", 0.8333, 0.6667, 0.2116], ["Ga", 0.8333, 0.1667, 0.2116], ["N", 0.1667, 0.6667, 0.2246], ["N", 0.3333, 1.0, 0.2246], ["N", 0.1667, 0.1667, 0.2246], ["N", 0.3333, 0.5, 0.2246], ["N", 0.5, 0.8333, 0.2246], ["N", 0.5, 0.3333, 0.2246], ["N", 0.6667, 0.6667, 0.2246], ["N", 0.8333, 1.0, 0.2246], ["N", 0.6667, 0.1667, 0.2246], ["N", 0.8333, 0.5, 0.2246], ["N", 0.0, 0.8333, 0.2246], ["N", 1.0, 0.3333, 0.2246], ["H", 0.3333, 1.0, 0.2454], ["H", 0.1667, 0.1667, 0.2454], ["H", 0.3333, 0.5, 0.2454], ["H", 0.5, 0.8333, 0.2454], ["H", 0.6667, 0.6667, 0.2454], ["H", 0.6667, 0.1667, 0.2454], ["H", 0.8333, 0.5, 0.2454], ["H", 0.0, 0.8333, 0.2454], ["H", 1.0, 0.3333, 0.2454], ["O", 0.3796, 0.4621, 0.7175], ["O", 0.9104, 0.5996, 0.7166], ["O", 0.3307, 0.3849, 0.886], ["O", 0.7965, 0.0108, 0.8565], ["O", 0.4149, 0.9824, 0.6714], ["O", 0.3183, 0.7851, 0.721], ["O", 0.1367, 0.2254, 0.7361], ["O", 0.0106, 0.5135, 0.9638], ["O", 0.9623, 0.191, 0.9138], ["Sr", 0.287, 0.586, 0.8783], ["Sn", 0.1844, 0.6729, 0.9438], ["O", 0.9827, 0.9841, 0.6091], ["Sr", 0.0392, 0.895, 0.9239], ["O", 0.5992, 0.742, 0.734], ["O", 0.2431, 0.7764, 0.836], ["Sn", 0.8306, 0.0187, 0.9364], ["O", 0.5286, 0.3276, 0.7278], ["Sn", 0.3963, 0.7469, 0.8201], ["Sr", 0.7904, 0.9777, 0.6389], ["O", 0.012, 0.5166, 0.6093], ["O", 0.6784, 0.4191, 0.6638], ["O", 0.3082, 0.7872, 0.7832], ["Sn", 0.0974, 0.3631, 0.8236], ["Sr", 0.7143, 0.678, 0.8112], ["Sn", 0.819, 0.4286, 0.8153], ["O", 0.3528, 0.6812, 0.9623], ["O", 0.1877, 0.9869, 0.8054], ["O", 0.0738, 0.7726, 0.7632], ["O", 0.8863, 0.9278, 0.8077], ["Sr", 0.3754, 0.4617, 0.934], ["O", 0.1441, 0.5167, 0.7456], ["Sn", 0.7355, 0.9386, 0.7299], ["O", 0.9229, 0.3077, 0.7176], ["Sr", 0.2321, 0.5266, 0.6971], ["Sr", 0.9983, 0.1443, 0.6936], ["O", 0.0401, 0.7255, 0.6595], ["O", 0.983, 0.9504, 0.661], ["O", 0.3154, 0.8108, 0.915], ["Sn", 0.0057, 0.5842, 0.7485], ["O", 0.9748, 0.9969, 0.9599], ["O", 0.5566, 0.776, 0.7979], ["O", 0.5953, 0.421, 0.9195], ["Sn", 0.666, 0.5097, 0.6302], ["O", 0.3641, 0.1731, 0.6101], ["O", 0.9437, 0.6403, 0.8131], ["Sr", 0.6813, 0.2514, 0.7436], ["O", 0.8583, 0.39, 0.9186], ["O", 0.6679, 0.3195, 0.9668], ["O", 0.1555, 0.5157, 0.9196], ["Sn", 0.1372, 0.7918, 0.8037], ["O", 0.8293, 0.6702, 0.6102], ["Sn", 0.962, 0.9995, 0.8437], ["O", 0.0833, 0.9757, 0.8695], ["O", 0.5663, 0.9973, 0.73], ["Sr", 0.5387, 0.166, 0.6377], ["O", 0.3964, 0.3257, 0.9721], ["Sr", 0.0514, 0.0159, 0.7677], ["Sr", 0.6307, 0.566, 0.7049], ["Sn", 0.6599, 0.8378, 0.8817], ["O", 0.4999, 0.5019, 0.6095], ["O", 0.8796, 0.281, 0.8178], ["O", 0.8443, 0.1764, 0.9623], ["O", 0.0728, 0.4359, 0.8574], ["Sr", 0.7211, 0.0326, 0.8039], ["O", 0.2936, 0.5378, 0.8162], ["Sn", 0.3292, 0.2567, 0.7209], ["O", 0.6985, 0.9629, 0.6889], ["O", 0.1541, 0.8192, 0.9605], ["O", 0.1169, 0.2029, 0.8425], ["O", 0.6241, 0.6369, 0.6549], ["Sn", 0.4918, 0.6624, 0.6307], ["O", 0.1549, 0.3527, 0.9617], ["Sn", 0.2445, 0.1874, 0.8753], ["O", 0.8364, 0.6514, 0.9587], ["Sr", 0.4206, 0.2015, 0.805], ["O", 0.6516, 0.9917, 0.9104], ["O", 0.4853, 0.9892, 0.9609], ["O", 0.518, 0.0799, 0.7798], ["Sr", 0.3899, 0.6122, 0.7603], ["O", 0.645, 0.8106, 0.6088], ["Sn", 0.3812, 0.9423, 0.7524], ["O", 0.4158, 0.7134, 0.6665], ["Sn", 0.9969, 0.3456, 0.9398], ["O", 0.7507, 0.3897, 0.853], ["Sn", 0.5008, 0.8499, 0.9362], ["O", 0.5046, 0.7055, 0.9098], ["O", 0.1475, 0.8547, 0.6073], ["Sn", 0.4851, 0.887, 0.6936], ["O", 0.1012, 0.2858, 0.7872], ["Sr", 0.5866, 0.4477, 0.8716], ["O", 0.0483, 0.3583, 0.6618], ["O", 0.2725, 0.093, 0.9078], ["Sn", 0.0235, 0.358, 0.6223], ["Sn", 0.7653, 0.4697, 0.9405], ["O", 0.6643, 0.8673, 0.9604], ["O", 0.494, 0.9744, 0.6104], ["Sn", 0.0111, 0.2997, 0.7528], ["Sr", 0.4565, 0.1767, 0.9405], ["O", 0.1681, 0.3253, 0.6077], ["O", 0.8323, 0.0949, 0.7584], ["O", 0.9121, 0.9352, 0.7237], ["O", 0.233, 0.1685, 0.6867], ["Sr", 0.2847, 0.8033, 0.6358], ["O", 0.8482, 0.1856, 0.6113], ["O", 0.8235, 0.8818, 0.908], ["O", 0.2797, 0.0462, 0.74], ["O", 0.6483, 0.4239, 0.8006], ["O", 0.4, 0.1908, 0.8541], ["Sr", 0.3423, 0.9528, 0.8728], ["Sr", 0.8508, 0.2623, 0.8756], ["Sr", 0.1976, 0.1686, 0.6372], ["O", 0.6721, 0.6957, 0.8583], ["O", 0.6788, 0.3656, 0.6081], ["O", 0.3294, 0.6413, 0.6098], ["Sr", 0.0888, 0.8819, 0.7004], ["Sn", 0.9908, 0.8265, 0.6312], ["O", 0.4885, 0.8289, 0.8569], ["Sr", 0.9074, 0.4805, 0.676], ["O", 0.8922, 0.4165, 0.7718]]}, "definitions": "The barrier for holes is the channel's valence edge less the insulator's, and that for electrons is the insulator's conduction edge less the channel's. By our own rule, the glass's valence edge passes over one filled level for every 20 anions, which in oxides usually puts it 0.2 to 0.7 eV under the highest, and with nitrogen can put it further. Its conduction edge passes over up to as many empty levels that are spread over fewer than ten atoms.", "run_times": ["r²SCAN and HSE06 on the channel's crystal (4 atoms): 11 s on 16 vCPUs (Intel Xeon).", "melt, quench and vibrations of the glass with PET-MAD, 6 runs (105 atoms): 1,059 to 1,743 s each on 4 vCPUs (AMD EPYC, Intel Xeon).", "r²SCAN relaxation of the glass in the DFT code, 6 runs (105 atoms): 160 to 940 s each on 16 vCPUs (AMD EPYC, Intel Xeon).", "levels of the glass in the DFT code, once with HSE06 and twice with dielectric-dependent PBE0, 6 runs (105 atoms): 333 to 503 s each on 16 vCPUs (AMD EPYC).", "melt and quench of the insulator on the channel with PET-MAD, 10 runs (287 atoms): 869 to 1,868 s each on 16 vCPUs (AMD EPYC, Intel Xeon).", "r²SCAN relaxation of the stack in the DFT code, 10 runs (377 atoms): 442 to 875 s each on 16 vCPUs (AMD EPYC, Intel Xeon)."]}